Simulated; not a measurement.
{"material": "amorphous Ge₂Y₂O₇ on Si", "family": "amorphous insulators on silicon, germanium and other cubic channels", "design": {"channel": "Si", "host": "Ge", "guest": "Y", "share": 0.5, "nitrogen": 0}, "what": "one periodic stack of amorphous Ge₂Y₂O₇ and Si(001), with two interfaces", "formula": "Y22Ge22O93Si88", "method": "A stack is periodic, with two abrupt interfaces on Si(001), and has no native oxide, interlayer, hydrogen or fixed charge. The insulator has just enough extra anions to take the electrons of the faces' cut bonds. The insulator was melted and quenched between the faces by the learned potential PET-MAD, with every mass set to 25 u, under restraints that keep the channel whole, its back bonds free of anions, the anions apart and the film unpolarised. Then r²SCAN relaxed it for up to about eight steps at one k-point, with the channel's inner planes held, and lined up the two sides by the potentials at their atoms. The insulator's edges are medians over 6 cells of the glass alone, which PET-MAD quenched and r²SCAN relaxed. They are from PBE0 with 1/ε∞ of exact exchange, in one snapshot of PET-MAD's zero-point and 300 K vibrations. The channel's edges are HSE06's at r²SCAN's lattice, with the valence edge raised as spin–orbit coupling raises r²SCAN's. The code is our DFT code, but for the channel's lattice and spin–orbit shift and the glass's ε∞, which are VASP's.", "check_against_measurements": {"summary": "This method failed its check, against internal photoemission from one group on 12 channels and photoemission from seven groups on silicon. Between channels, a change in the insulator's conduction edge over the channel's valence edge was 0.68 eV off (root mean square), where 0.5 was allowed and predicting no change gives 0.70. A change of insulator was 0.69 eV off for electrons, against 0.64, and 0.87 for holes, against 0.92. Without silica, both were about twice as far off as predicting no change. Against internal photoemission, the conduction edges of insulators other than silica lay 0.5 eV too low on silicon, on average, and 0.5 eV too high on germanium. Barriers for holes were 0.7 eV too high on average, and Al₂O₃'s and HfO₂'s on silicon 0.9 to 2.3 eV too high. Nine of the alloy channels weren't compared, SiGe among them. The channel's gap, which the barrier for electrons subtracts, is unchecked, as are the density, the permittivity and the bonds.", "properties": {}}, "caveats": ["The potential feels no long-range field, and it sets where the ions near the interface end up, and so the interface's dipole. Melting eight pairs again in r²SCAN moved their mean barriers by up to 0.7 eV, and the standard errors leave that out.", "A stack has a gap if r²SCAN gives it over 0.3 eV at its one k-point. The others are averaged in, and the mean is unsound if they are the majority.", "By our own rule, a cell is partly crystallised if its cations' strongest Bragg peak is over half a perfect crystal's. Glassy ones have 0.15 to 0.4 of it, and some lie between.", "The hybrid's gaps of these glasses can miss those of real films by about 2 eV either way. Silica's is 9.9 eV against a measured 8.9 (Afanas'ev and Stesmans, 2000)."], "against_photoemission": "This very pair wasn't compared. In the check's Y₂O₃ on Si, the insulator's conduction edge over the channel's valence edge is 0.13 eV below the median of 2 series of measurements (whose values span 0.4 eV), and the barrier for holes is 0.14 eV below the median of 2 series of measurements (whose values span 0.8 eV). This design may miss by another amount.", "this_stack": {"electron_barrier_ev": null, "hole_barrier_ev": null, "r2scan_gap_at_one_k_point_ev": 0.019}, "mean_of_all_stacks": {"electron_barrier_ev": null, "hole_barrier_ev": null, "percent_with_a_gap": 40.0}, "partly_crystallised": false, "strongest_bragg_peak_of_the_cations": 0.194, "mean_atom_of_the_channel_faces": {"bonds_to_insulator_anions": 2.062, "bonds_to_insulator_cations": 0.0, "bonds_along_the_face": 0.0, "share_with_under_four_bonds": 0.0}, "largest_force_left_ev_angstrom": 0.112, "quench_ps": 13.8, "structure_from_learned_potential": {"lattice_angstrom": [[10.88, 0.0, 0.0], [0.0, 10.88, 0.0], [0.0, 0.0, 33.065]], "sites_fractional": [["Si", 0.0139, 0.03, 0.413], ["Si", 0.2421, 0.2199, 0.4158], ["Si", 0.9788, 0.473, 0.4127], ["Si", 0.2774, 0.7682, 0.4149], ["Si", 0.4904, 0.9753, 0.4141], ["Si", 0.7557, 0.2803, 0.4131], ["Si", 0.5221, 0.5211, 0.409], ["Si", 0.7281, 0.7324, 0.4112], ["Si", 0.1293, 0.3675, 0.3733], ["Si", 0.3803, 0.1193, 0.3719], ["Si", 0.1237, 0.8758, 0.3751], ["Si", 0.3742, 0.6265, 0.3702], ["Si", 0.6271, 0.3818, 0.3668], ["Si", 0.8693, 0.133, 0.3718], ["Si", 0.6257, 0.8733, 0.3688], ["Si", 0.8773, 0.6236, 0.3722], ["Si", 0.0006, 0.2508, 0.3298], ["Si", 0.2499, 0.9974, 0.3307], ["Si", 0.0019, 0.7513, 0.3315], ["Si", 0.248, 0.4979, 0.3308], ["Si", 0.4997, 0.2492, 0.3298], ["Si", 0.7513, 0.0022, 0.3298], ["Si", 0.4986, 0.7502, 0.3283], ["Si", 0.7545, 0.5048, 0.3279], ["Si", 0.125, 0.125, 0.2879], ["Si", 0.375, 0.375, 0.2879], ["Si", 0.125, 0.625, 0.2879], ["Si", 0.375, 0.875, 0.2879], ["Si", 0.625, 0.125, 0.2879], ["Si", 0.875, 0.375, 0.2879], ["Si", 0.625, 0.625, 0.2879], ["Si", 0.875, 0.875, 0.2879], ["Si", 0.0, 0.0, 0.2468], ["Si", 0.25, 0.25, 0.2468], ["Si", 0.0, 0.5, 0.2468], ["Si", 0.25, 0.75, 0.2468], ["Si", 0.5, 0.0, 0.2468], ["Si", 0.75, 0.25, 0.2468], ["Si", 0.5, 0.5, 0.2468], ["Si", 0.75, 0.75, 0.2468], ["Si", 0.125, 0.375, 0.2056], ["Si", 0.375, 0.125, 0.2056], ["Si", 0.125, 0.875, 0.2056], ["Si", 0.375, 0.625, 0.2056], ["Si", 0.625, 0.375, 0.2056], ["Si", 0.875, 0.125, 0.2056], ["Si", 0.625, 0.875, 0.2056], ["Si", 0.875, 0.625, 0.2056], ["Si", 0.0, 0.25, 0.1645], ["Si", 0.25, 0.0, 0.1645], ["Si", 0.0, 0.75, 0.1645], ["Si", 0.25, 0.5, 0.1645], ["Si", 0.5, 0.25, 0.1645], ["Si", 0.75, 0.0, 0.1645], ["Si", 0.5, 0.75, 0.1645], ["Si", 0.75, 0.5, 0.1645], ["Si", 0.125, 0.125, 0.1234], ["Si", 0.375, 0.375, 0.1234], ["Si", 0.125, 0.625, 0.1234], ["Si", 0.375, 0.875, 0.1234], ["Si", 0.625, 0.125, 0.1234], ["Si", 0.875, 0.375, 0.1234], ["Si", 0.625, 0.625, 0.1234], ["Si", 0.875, 0.875, 0.1234], ["Si", 0.996, 0.0025, 0.081], ["Si", 0.2552, 0.2465, 0.0843], ["Si", 0.0008, 0.5017, 0.0825], ["Si", 0.2514, 0.7501, 0.0808], ["Si", 0.5057, 0.994, 0.0812], ["Si", 0.7506, 0.2462, 0.0789], ["Si", 0.5047, 0.4972, 0.0821], ["Si", 0.7534, 0.7477, 0.0804], ["Si", 0.1377, 0.3818, 0.0458], ["Si", 0.3812, 0.124, 0.0428], ["Si", 0.1228, 0.8778, 0.041], ["Si", 0.3871, 0.6274, 0.0409], ["Si", 0.6272, 0.3741, 0.0378], ["Si", 0.8746, 0.1235, 0.0342], ["Si", 0.6263, 0.8677, 0.0387], ["Si", 0.8856, 0.6247, 0.0382], ["Si", 0.0397, 0.2406, 0.0047], ["Si", 0.2368, 0.022, 0.0028], ["Si", 0.9849, 0.7752, 0.9957], ["Si", 0.2756, 0.486, 0.002], ["Si", 0.4728, 0.2697, 0.9998], ["Si", 0.826, 0.9961, 0.9742], ["Si", 0.536, 0.7162, 0.9963], ["Si", 0.7455, 0.5138, 0.9982], ["Ge", 0.7577, 0.0681, 0.8022], ["Y", 0.3921, 0.4501, 0.5793], ["O", 0.2285, 0.5008, 0.7759], ["O", 0.7741, 0.7229, 0.6263], ["O", 0.2793, 0.588, 0.5324], ["O", 0.2717, 0.9678, 0.9591], ["Y", 0.6872, 0.5304, 0.6365], ["Ge", 0.5087, 0.6739, 0.7256], ["O", 0.7705, 0.9588, 0.7585], ["Ge", 0.9161, 0.3828, 0.9278], ["Ge", 0.4985, 0.7497, 0.9018], ["O", 0.0792, 0.1245, 0.8878], ["Y", 0.1156, 0.4849, 0.5096], ["Ge", 0.3013, 0.9844, 0.6691], ["O", 0.3621, 0.6537, 0.7039], ["O", 0.1678, 0.0942, 0.5481], ["O", 0.2738, 0.3465, 0.5383], ["O", 0.1255, 0.1267, 0.4267], ["O", 0.5592, 0.4217, 0.8192], ["Y", 0.2118, 0.1357, 0.8379], ["O", 0.2965, 0.8482, 0.6362], ["O", 0.1074, 0.3091, 0.6035], ["Y", 0.2031, 0.3994, 0.9141], ["Y", 0.8988, 0.3383, 0.5825], ["Ge", 0.3279, 0.722, 0.5084], ["O", 0.6948, 0.3618, 0.5955], ["O", 0.2172, 0.5314, 0.9602], ["O", 0.6245, 0.6262, 0.4212], ["Ge", 0.8555, 0.8201, 0.7576], ["O", 0.5492, 0.0011, 0.458], ["Y", 0.4022, 0.559, 0.8108], ["Y", 0.7921, 0.0904, 0.6844], ["O", 0.3719, 0.0051, 0.8163], ["Y", 0.883, 0.7541, 0.5656], ["O", 0.6728, 0.2475, 0.4513], ["O", 0.3802, 0.8747, 0.4222], ["O", 0.362, 0.8208, 0.8862], ["O", 0.027, 0.3113, 0.9602], ["O", 0.598, 0.6884, 0.6782], ["Ge", 0.4961, 0.2359, 0.9057], ["O", 0.3471, 0.7466, 0.8053], ["Y", 0.2103, 0.5145, 0.7099], ["O", 0.8512, 0.7877, 0.7039], ["O", 0.0482, 0.7615, 0.6083], ["O", 0.4701, 0.4564, 0.448], ["O", 0.5269, 0.6229, 0.5873], ["Ge", 0.8773, 0.3725, 0.6836], ["Ge", 0.9242, 0.1194, 0.8995], ["O", 0.5512, 0.1987, 0.5416], ["O", 0.8562, 0.8573, 0.9895], ["Y", 0.1708, 0.9121, 0.5799], ["O", 0.8075, 0.6955, 0.7867], ["Ge", 0.7204, 0.8025, 0.6689], ["O", 0.6569, 0.9682, 0.8286], ["O", 0.5352, 0.4576, 0.529], ["O", 0.4672, 0.7374, 0.9532], ["Ge", 0.5794, 0.6089, 0.5358], ["O", 0.1064, 0.3172, 0.8189], ["O", 0.0004, 0.8998, 0.5426], ["Y", 0.0759, 0.5664, 0.6186], ["O", 0.7448, 0.4619, 0.696], ["O", 0.2521, 0.501, 0.8568], ["O", 0.1426, 0.1105, 0.7746], ["O", 0.2715, 0.5503, 0.6208], ["O", 0.5406, 0.8101, 0.7484], ["Y", 0.0414, 0.829, 0.6697], ["O", 0.5287, 0.542, 0.7539], ["O", 0.172, 0.9284, 0.8524], ["O", 0.0187, 0.4474, 0.895], ["O", 0.5649, 0.1109, 0.8818], ["Ge", 0.3124, 0.8653, 0.8369], ["O", 0.089, 0.6405, 0.6814], ["O", 0.0148, 0.5794, 0.8181], ["O", 0.1898, 0.9126, 0.7116], ["Ge", 0.4433, 0.3276, 0.6679], ["O", 0.0319, 0.2944, 0.5255], ["Y", 0.9904, 0.0712, 0.5119], ["O", 0.3429, 0.2506, 0.8879], ["O", 0.8961, 0.1376, 0.8075], ["O", 0.6425, 0.1569, 0.7771], ["Ge", 0.7944, 0.0288, 0.5906], ["O", 0.0102, 0.8628, 0.7648], ["Y", 0.1082, 0.2126, 0.6629], ["Y", 0.6523, 0.361, 0.7521], ["Ge", 0.6726, 0.9913, 0.8897], ["Ge", 0.0889, 0.9927, 0.7442], ["O", 0.759, 0.8008, 0.4529], ["Ge", 0.161, 0.2497, 0.5563], ["Y", 0.5277, 0.9818, 0.7758], ["O", 0.7098, 0.0127, 0.9444], ["O", 0.4526, 0.2614, 0.6166], ["Y", 0.9771, 0.2652, 0.7674], ["O", 0.8177, 0.2578, 0.723], ["O", 0.8741, 0.9677, 0.6324], ["O", 0.4916, 0.4732, 0.6497], ["O", 0.6753, 0.1132, 0.6163], ["O", 0.0409, 0.5252, 0.4529], ["O", 0.9488, 0.0283, 0.9446], ["O", 0.0497, 0.7676, 0.9522], ["Ge", 0.8561, 0.5563, 0.8118], ["O", 0.8693, 0.1426, 0.5622], ["O", 0.7694, 0.5388, 0.8575], ["Y", 0.4999, 0.2917, 0.4832], ["O", 0.1573, 0.0329, 0.6394], ["O", 0.3668, 0.3713, 0.986], ["O", 0.8987, 0.4699, 0.6365], ["O", 0.2523, 0.7148, 0.4609], ["O", 0.4948, 0.7187, 0.5048], ["O", 0.8404, 0.2544, 0.9063], ["Y", 0.643, 0.871, 0.4975], ["Y", 0.4034, 0.6836, 0.6391], ["O", 0.6296, 0.8353, 0.8934], ["O", 0.8371, 0.4243, 0.783], ["O", 0.5157, 0.61, 0.8726], ["O", 0.722, 0.6759, 0.531], ["O", 0.6543, 0.9412, 0.6777], ["O", 0.9476, 0.9962, 0.4546], ["O", 0.8084, 0.4616, 0.9563], ["O", 0.302, 0.8496, 0.537], ["O", 0.8712, 0.3725, 0.425], ["O", 0.5094, 0.204, 0.9574], ["O", 0.0333, 0.3719, 0.706], ["O", 0.5855, 0.3743, 0.9026], ["O", 0.8279, 0.0189, 0.8728], ["O", 0.6419, 0.6153, 0.9845], ["Ge", 0.5959, 0.2317, 0.5896], ["O", 0.9004, 0.2398, 0.6491], ["Y", 0.1304, 0.9175, 0.9196], ["O", 0.9847, 0.5416, 0.5579], ["Ge", 0.1373, 0.4748, 0.8204], ["O", 0.1426, 0.1374, 0.9933], ["O", 0.5395, 0.2667, 0.7038], ["O", 0.9938, 0.0761, 0.7099], ["Ge", 0.6197, 0.4782, 0.8639], ["O", 0.3156, 0.2503, 0.4561], ["O", 0.7426, 0.9193, 0.5556], ["O", 0.284, 0.3317, 0.6808]]}, "structure_after_r2scan": {"lattice_angstrom": [[10.88, 0.0, 0.0], [0.0, 10.88, 0.0], [0.0, 0.0, 33.065]], "sites_fractional": [["Si", 0.0152, 0.0297, 0.4115], ["Si", 0.2389, 0.2221, 0.4148], ["Si", 0.976, 0.475, 0.4116], ["Si", 0.2741, 0.7717, 0.4134], ["Si", 0.4853, 0.9786, 0.4134], ["Si", 0.7575, 0.2785, 0.4124], ["Si", 0.5236, 0.519, 0.4089], ["Si", 0.7233, 0.7353, 0.4126], ["Si", 0.1282, 0.3707, 0.373], ["Si", 0.3783, 0.1222, 0.3712], ["Si", 0.1234, 0.8768, 0.3735], ["Si", 0.3733, 0.6256, 0.3709], ["Si", 0.6275, 0.3807, 0.3666], ["Si", 0.8696, 0.1322, 0.3711], ["Si", 0.6241, 0.8761, 0.3694], ["Si", 0.8748, 0.6284, 0.3729], ["Si", 0.0007, 0.2514, 0.3299], ["Si", 0.2505, 0.9981, 0.3302], ["Si", 0.0009, 0.751, 0.331], ["Si", 0.2483, 0.4985, 0.3305], ["Si", 0.5, 0.2496, 0.3294], ["Si", 0.7509, 0.0019, 0.3297], ["Si", 0.4984, 0.75, 0.3291], ["Si", 0.7549, 0.5056, 0.3285], ["Si", 0.125, 0.125, 0.2879], ["Si", 0.375, 0.375, 0.2879], ["Si", 0.125, 0.625, 0.2879], ["Si", 0.375, 0.875, 0.2879], ["Si", 0.625, 0.125, 0.2879], ["Si", 0.875, 0.375, 0.2879], ["Si", 0.625, 0.625, 0.2879], ["Si", 0.875, 0.875, 0.2879], ["Si", 0.0, 0.0, 0.2468], ["Si", 0.25, 0.25, 0.2468], ["Si", 0.0, 0.5, 0.2468], ["Si", 0.25, 0.75, 0.2468], ["Si", 0.5, 0.0, 0.2468], ["Si", 0.75, 0.25, 0.2468], ["Si", 0.5, 0.5, 0.2468], ["Si", 0.75, 0.75, 0.2468], ["Si", 0.125, 0.375, 0.2056], ["Si", 0.375, 0.125, 0.2056], ["Si", 0.125, 0.875, 0.2056], ["Si", 0.375, 0.625, 0.2056], ["Si", 0.625, 0.375, 0.2056], ["Si", 0.875, 0.125, 0.2056], ["Si", 0.625, 0.875, 0.2056], ["Si", 0.875, 0.625, 0.2056], ["Si", 0.0, 0.25, 0.1645], ["Si", 0.25, 0.0, 0.1645], ["Si", 0.0, 0.75, 0.1645], ["Si", 0.25, 0.5, 0.1645], ["Si", 0.5, 0.25, 0.1645], ["Si", 0.75, 0.0, 0.1645], ["Si", 0.5, 0.75, 0.1645], ["Si", 0.75, 0.5, 0.1645], ["Si", 0.125, 0.125, 0.1234], ["Si", 0.375, 0.375, 0.1234], ["Si", 0.125, 0.625, 0.1234], ["Si", 0.375, 0.875, 0.1234], ["Si", 0.625, 0.125, 0.1234], ["Si", 0.875, 0.375, 0.1234], ["Si", 0.625, 0.625, 0.1234], ["Si", 0.875, 0.875, 0.1234], ["Si", 0.9958, 0.0028, 0.0815], ["Si", 0.2536, 0.2473, 0.0843], ["Si", 0.0002, 0.5015, 0.0829], ["Si", 0.2496, 0.7515, 0.0812], ["Si", 0.5039, 0.9955, 0.0816], ["Si", 0.7481, 0.2485, 0.0797], ["Si", 0.503, 0.4978, 0.0821], ["Si", 0.7516, 0.749, 0.0808], ["Si", 0.1343, 0.3809, 0.0458], ["Si", 0.3777, 0.1232, 0.0428], ["Si", 0.1212, 0.8782, 0.0411], ["Si", 0.3814, 0.6266, 0.0416], ["Si", 0.6245, 0.3739, 0.0379], ["Si", 0.8724, 0.1265, 0.0363], ["Si", 0.6263, 0.8728, 0.0391], ["Si", 0.8826, 0.6238, 0.0393], ["Si", 0.0342, 0.241, 0.0053], ["Si", 0.2315, 0.0245, 0.0028], ["Si", 0.9798, 0.7747, 0.9978], ["Si", 0.2716, 0.4851, 0.003], ["Si", 0.4685, 0.27, 0.0009], ["Si", 0.8161, 0.9974, 0.98], ["Si", 0.5304, 0.7178, 0.9993], ["Si", 0.7399, 0.5169, 0.9994], ["Ge", 0.7126, 0.0618, 0.7976], ["Y", 0.3633, 0.439, 0.5757], ["O", 0.205, 0.5135, 0.7758], ["O", 0.7456, 0.7086, 0.6241], ["O", 0.2567, 0.5707, 0.5269], ["O", 0.2637, 0.9709, 0.9586], ["Y", 0.6543, 0.5182, 0.6343], ["Ge", 0.4808, 0.6555, 0.721], ["O", 0.7439, 0.9553, 0.7536], ["Ge", 0.9027, 0.3822, 0.9289], ["Ge", 0.4851, 0.7506, 0.9049], ["O", 0.0532, 0.1239, 0.8867], ["Y", 0.0857, 0.4714, 0.5101], ["Ge", 0.2626, 0.9732, 0.6692], ["O", 0.3316, 0.6495, 0.7003], ["O", 0.1328, 0.0806, 0.5486], ["O", 0.235, 0.3343, 0.5399], ["O", 0.1241, 0.1276, 0.425], ["O", 0.5298, 0.4309, 0.8189], ["Y", 0.1848, 0.1359, 0.838], ["O", 0.2533, 0.8354, 0.6376], ["O", 0.0698, 0.2932, 0.604], ["Y", 0.1897, 0.4043, 0.9143], ["Y", 0.8649, 0.3239, 0.5826], ["Ge", 0.3025, 0.7112, 0.5069], ["O", 0.6615, 0.3465, 0.5957], ["O", 0.2125, 0.5303, 0.9608], ["O", 0.6232, 0.6258, 0.4216], ["Ge", 0.8187, 0.8107, 0.7553], ["O", 0.5377, 0.0101, 0.4584], ["Y", 0.3805, 0.5699, 0.8097], ["Y", 0.7531, 0.0773, 0.6862], ["O", 0.3467, 0.0164, 0.8201], ["Y", 0.8539, 0.7376, 0.5631], ["O", 0.6812, 0.2413, 0.452], ["O", 0.38, 0.8738, 0.4227], ["O", 0.3489, 0.8225, 0.8893], ["O", 0.0157, 0.3131, 0.9611], ["O", 0.5668, 0.6739, 0.6739], ["Ge", 0.4774, 0.2332, 0.9068], ["O", 0.3559, 0.7727, 0.806], ["Y", 0.1818, 0.5084, 0.7101], ["O", 0.8176, 0.7739, 0.7021], ["O", 0.0144, 0.7501, 0.608], ["O", 0.477, 0.4487, 0.4477], ["O", 0.4971, 0.6135, 0.5843], ["Ge", 0.8424, 0.3614, 0.6835], ["Ge", 0.9013, 0.1175, 0.9018], ["O", 0.5277, 0.1827, 0.5403], ["O", 0.8517, 0.8571, 0.992], ["Y", 0.137, 0.8992, 0.5795], ["O", 0.7754, 0.6881, 0.7859], ["Ge", 0.6898, 0.7898, 0.6661], ["O", 0.6281, 0.9538, 0.8245], ["O", 0.5114, 0.4436, 0.5281], ["O", 0.4576, 0.7384, 0.9562], ["Ge", 0.5522, 0.5967, 0.5332], ["O", 0.0859, 0.3174, 0.8146], ["O", 0.9703, 0.8853, 0.5414], ["Y", 0.043, 0.5548, 0.6186], ["O", 0.7084, 0.4499, 0.6945], ["O", 0.2298, 0.5047, 0.855], ["O", 0.1008, 0.0968, 0.7777], ["O", 0.2389, 0.5448, 0.6149], ["O", 0.5334, 0.7803, 0.7468], ["Y", 0.0102, 0.8198, 0.6687], ["O", 0.4848, 0.5217, 0.7493], ["O", 0.1521, 0.9238, 0.8555], ["O", 0.0039, 0.4421, 0.8944], ["O", 0.5478, 0.1046, 0.8843], ["Ge", 0.2976, 0.8744, 0.8415], ["O", 0.0607, 0.6312, 0.6808], ["O", 0.9857, 0.5737, 0.8171], ["O", 0.1571, 0.9065, 0.7127], ["Ge", 0.4078, 0.3204, 0.6652], ["O", 0.9961, 0.2802, 0.5258], ["Y", 0.9561, 0.058, 0.5116], ["O", 0.3245, 0.2506, 0.8894], ["O", 0.8423, 0.1422, 0.8075], ["O", 0.5942, 0.1417, 0.7718], ["Ge", 0.7607, 0.0146, 0.5919], ["O", 0.9744, 0.8501, 0.7627], ["Y", 0.0699, 0.2015, 0.6635], ["Y", 0.6151, 0.3486, 0.7504], ["Ge", 0.6557, 0.993, 0.8994], ["Ge", 0.0525, 0.9831, 0.745], ["O", 0.7444, 0.8037, 0.4554], ["Ge", 0.1242, 0.2357, 0.5568], ["Y", 0.4896, 0.9462, 0.7779], ["O", 0.6936, 0.0138, 0.9519], ["O", 0.4188, 0.2506, 0.6145], ["Y", 0.941, 0.2579, 0.7682], ["O", 0.7823, 0.2483, 0.7233], ["O", 0.8402, 0.9557, 0.6344], ["O", 0.4553, 0.4655, 0.6466], ["O", 0.6396, 0.0989, 0.6166], ["O", 0.0329, 0.5262, 0.4531], ["O", 0.9321, 0.0306, 0.9471], ["O", 0.0405, 0.7663, 0.9535], ["Ge", 0.8272, 0.5501, 0.8105], ["O", 0.8378, 0.1276, 0.5641], ["O", 0.7459, 0.5344, 0.8571], ["Y", 0.4995, 0.2773, 0.4798], ["O", 0.1179, 0.0205, 0.6403], ["O", 0.3654, 0.3732, 0.987], ["O", 0.8662, 0.4567, 0.6362], ["O", 0.2342, 0.7245, 0.4589], ["O", 0.4692, 0.7099, 0.5031], ["O", 0.8215, 0.2544, 0.9095], ["Y", 0.6154, 0.8666, 0.497], ["Y", 0.3697, 0.6759, 0.6345], ["O", 0.6163, 0.8374, 0.8965], ["O", 0.8039, 0.419, 0.7818], ["O", 0.4966, 0.6135, 0.8742], ["O", 0.6956, 0.6604, 0.5293], ["O", 0.6193, 0.9257, 0.6752], ["O", 0.9491, 0.99, 0.4526], ["O", 0.7979, 0.4684, 0.9561], ["O", 0.275, 0.825, 0.5415], ["O", 0.8702, 0.3735, 0.424], ["O", 0.5005, 0.203, 0.958], ["O", 0.9982, 0.3637, 0.7063], ["O", 0.5656, 0.3717, 0.9017], ["O", 0.8012, 0.0169, 0.8767], ["O", 0.6377, 0.6198, 0.9859], ["Ge", 0.5633, 0.2169, 0.5889], ["O", 0.8642, 0.2269, 0.6499], ["Y", 0.1144, 0.9197, 0.9226], ["O", 0.9533, 0.5312, 0.5582], ["Ge", 0.1134, 0.4753, 0.8193], ["O", 0.136, 0.1385, 0.9922], ["O", 0.5046, 0.2608, 0.7008], ["O", 0.9606, 0.0702, 0.7111], ["Ge", 0.595, 0.4791, 0.864], ["O", 0.3117, 0.2502, 0.4556], ["O", 0.7119, 0.9058, 0.5563], ["O", 0.2492, 0.326, 0.6791]]}, "definitions": "The barrier for holes is the channel's valence edge less the insulator's, and that for electrons is the insulator's conduction edge less the channel's. By our own rule, the glass's valence edge passes over one filled level for every 20 anions, which in oxides usually puts it 0.2 to 0.7 eV under the highest, and with nitrogen can put it further. Its conduction edge passes over up to as many empty levels that are spread over fewer than ten atoms.", "notes_on_the_results": {"why_null": "Most of this design's stacks have no gap, so charge can cross their interfaces and pin the line-up. The mean barriers are left null, as are those of each stack with no gap."}, "run_times": ["r²SCAN and HSE06 on the channel's crystal in our DFT code (8 atoms): 26 s on 16 vCPUs (Intel Xeon).", "melt, quench and vibrations of the glass with PET-MAD, 6 runs (110 atoms): 1,279 to 2,156 s each on 4 vCPUs (AMD EPYC, Intel Xeon).", "r²SCAN relaxation of the glass in our DFT code, 6 runs (110 atoms): 194 to 451 s each on 16 vCPUs (AMD EPYC, Intel Xeon).", "levels of the glass in our DFT code, once with HSE06 and twice with dielectric-dependent PBE0, 6 runs (110 atoms): 304 to 824 s each on 16 vCPUs (AMD EPYC, Intel Xeon).", "melt and quench of the insulator on the channel with PET-MAD, 10 runs (225 atoms): 1,049 to 1,300 s each on 16 vCPUs (AMD EPYC).", "r²SCAN relaxation of the stack in our DFT code, 10 runs (225 atoms): 110 to 532 s each on 16 vCPUs (AMD EPYC, Intel Xeon)."]}